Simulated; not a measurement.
{"formula": "La2FeAl4Ge2", "space_group": "I4/mmm", "property": "electric field gradients and quadrupole couplings", "method": {"name": "r²SCAN", "program": "dft", "known_error": "In our tests on 74 crystals, none a known magnet or with a U, 83 quadrupole couplings lay typically 10% from the measured ones, but small ones can be far off, and in four salts with nearly degenerate d orbitals Fe's Mössbauer splittings were mostly 1.6 to 3 times too large."}, "notes": ["The gradients are for atoms at rest. Vzz is the tensor's principal value of largest size. A coupling is the size of eQVzz/h, for the isotope's tabulated quadrupole moment Q (Stone, IAEA, INDC(NDS)-0833, 2021).", "The remaining notes are on the crystal's structure and ground state.", "r²SCAN puts the magnetic metals Cr, Fe and Co too low in energy beside many of their compounds, so one that has been made can seem unstable, most of all where that element is among its competing phases.", "r²SCAN can give a metal moments that are too large, or that the real one lacks, and can choose the wrong order."], "caution": "Some of these results are doubtful; see the notes after them.", "values": {"sites": {"La": {"Vzz_1e21_V_per_m2": 4.82, "asymmetry": 0.07, "isotope": "139La", "quadrupole_coupling_size_MHz": 24.0, "highest_NQR_line_MHz": 5.15}, "Fe": {"Vzz_1e21_V_per_m2": 3.48, "asymmetry": 0.03}, "Al": {"Vzz_1e21_V_per_m2": 3.88, "asymmetry": 0.74, "Vzz_axis": "at right angles to c", "isotope": "27Al", "quadrupole_coupling_size_MHz": 13.7, "highest_NQR_line_MHz": 3.79}, "Ge": {"Vzz_1e21_V_per_m2": 2.88, "asymmetry": 0.13, "isotope": "73Ge", "quadrupole_coupling_size_MHz": 13.7, "highest_NQR_line_MHz": 2.27}}}, "structure": {"cell": {"a": 4.253, "c": 20.381}, "sites": [["La", "4e", 0, 0, 0.1823], ["Fe", "2a", 0, 0, 0], ["Al", "8g", 0, 0.5, 0.0629], ["Ge", "4e", 0, 0, 0.3461]], "relaxed_in": "r²SCAN", "starting_structure": "a guess, made by putting other elements into a structure that a learned potential had relaxed, and scaling its cell"}, "ground_state": {"method": "r²SCAN", "program": "dft", "energy_above_hull_meV_per_atom": 65, "magnetic_order": "ferrimagnetic"}, "notes_on_the_results": {"notes": ["By Löwdin's projections, Al's p orbital along the axis of Vzz holds 0.55 electrons, and the two across it 0.77 each on average. These counts move charge from anions to cations, so they compare only between sites with like neighbours, and to about 0.03 electron. In our tests such counts followed large changes of a gradient, but not always those of about 10%.", "At La, Fe and Ge, a coarser mesh of k-points may change the gradient by up to a quarter, or by 0.04 × 10²¹ V/m² where it is small.", "The gradients are those of the magnetic state, whose order, uneven filling of the orbitals or slight distortion can give a site a gradient or an asymmetry that the structure's symmetry forbids. Where it makes a site's atoms differ, the largest is given. Vzz runs from +4.35 to +4.82 at La and from +3.29 to +3.48 at Fe. An NQR line leaves out the hyperfine field of that order, which would split it."]}, "run_times": {"this_property": ["r²SCAN single point with electric field gradients, 2 runs (18 atoms, spin-polarised): 56 s (280 k-points) and 2.2 min (576 k-points) on 16 vCPUs (AMD EPYC).", "r²SCAN single point (18 atoms, 280 k-points, spin-polarised): 78 s on 16 vCPUs (AMD EPYC).", "Together these used 71 vCPU-minutes."]}}